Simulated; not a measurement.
{"formula": "KRuInH6", "space_group": "P312", "property": "effective masses", "method": {"name": "r²SCAN without spin–orbit coupling or phonons, as the bare bands' conductivity masses, averaged over each edge's carriers at 300 K", "program": "The DFT code and BoltzTraP2 26.3.1"}, "notes": ["A carrier's mass is the harmonic mean over directions.", "The distance to the next band is the least at one k-point, among the states within 0.1 eV of the edge.", "Spin–orbit coupling on its heavy atoms can change the masses markedly.", "Values are capped at 50 mₑ. A heavier mass is only rough, and the interpolation's noise can make it far too light.", "Coordinates of k are in the reciprocal axes of the conventional cell.", "The remaining notes are on the crystal's structure and ground state.", "The gap in r²SCAN is typically 20 to 30% too narrow, by our tests."], "caution": "Some of these results are doubtful; see the notes after them.", "values": {"electron_mass_mₑ": 0.82, "electron_masses_by_direction_mₑ": {"in the ab plane": 0.76, "along c": 0.94}, "electron_density_of_states_mass_mₑ": 1.3, "effective_density_of_conduction_states_at_300_K_per_cm3": 3.6e+19, "conduction_bottom_at": "near k = (0.33, 0.33, 0.45)", "distance_to_the_next_conduction_band_eV": 1.61, "hole_mass_mₑ": 10, "hole_masses_by_direction_mₑ": {"in the ab plane": 6.9, "along c": "over 50"}, "hole_density_of_states_mass_mₑ": 14, "effective_density_of_valence_states_at_300_K_per_cm3": 1.3e+21, "valence_top_at": "near k = (0.67, −0.33, 0.19)", "distance_to_the_next_valence_band_eV": 0.12}, "structure": {"cell": {"a": 4.713, "c": 6.056}, "sites": [["K", "1a", 0, 0, 0], ["Ru", "1d", "1/3", "2/3", 0.5], ["In", "1f", "2/3", "1/3", 0.5], ["H", "6l", 0.0823, 0.3773, 0.3212]], "relaxed_in": "r²SCAN", "starting_structure": "a calculated one from the Alexandria database"}, "ground_state": {"method": "r²SCAN", "program": "dft", "energy_above_hull_meV_per_atom": 0, "magnetic_order": "none"}, "notes_on_the_results": {"notes": ["Holes, whose edge lies at a point near k = (0.67, −0.33, 0.19): 6.90 mₑ in the ab plane and 110 along c, with a harmonic mean of 10.0. Their density-of-states mass, with all bands and valleys, is 13.9 mₑ. At the edge's own wavevector, the next band lies 0.29 eV lower. Among the states within 0.1 eV of the edge, that vertical distance falls to about 0.12 eV."], "on_the_method": {"known_error": "We have no test on bands as narrow as its holes', whose masses depend strongly on the functional, and whose real carriers often hop as small polarons."}}, "run_times": {"this_property": ["r²SCAN single point with band energies, 4 runs (9 atoms, 81 k-points): from 6 s (bands at 2 k-points) to 18 s (bands at 161 k-points) on 4 vCPUs (Intel Xeon), summing to 48 s.", "r²SCAN single point with band energies, 2 runs (9 atoms, 81 k-points, bands at 320 k-points): 6 to 8 s each on 16 vCPUs (Intel Xeon).", "BoltzTraP2, band interpolation and Boltzmann transport (9 atoms, 3 bands, 284 irreducible k-points): 8 s on 4 vCPUs (AMD EPYC).", "Together these used 7.5 vCPU-minutes."]}}